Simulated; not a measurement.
{"formula": "Gd2O3", "space_group": "Ia-3", "property": "relaxed structure and ground state", "method": {"name": "PBE0", "program": "dft", "in_general": "The crystal is relaxed with density functional theory in a plane-wave PAW code, using PBE0, a hybrid functional with a quarter of exact exchange, with spin. DFT starts from a learned potential's guess (PET-MAD or PET-OMat) where that lies near the starting structure, and from the starting structure too where the guess goes far. A few collinear magnetic orders are tried wherever a moment survives, and the relaxation keeps the starting symmetry unless such an order lowers it. All this is at 0 K, for perfectly ordered crystals, without zero-point energy, spin–orbit coupling, a Hubbard U or long-range dispersion forces. Here r²SCAN relaxes each crystal first and searches its magnetic orders. PBE0 then relaxes it again on a coarser k-mesh, and its energy is corrected to the usual mesh by the change that r²SCAN shows between the two. In HSE06, where we tested it, that leaves an error of about 2 meV per atom in an insulator, and up to 20 in a metal. Where both functionals give a crystal no moments and a gap of over 0.15 eV, and r²SCAN shows that the coarser mesh displaces its structure, that is corrected in the same way."}, "values": {"volume_Å3_per_atom": 15.76, "density_g_per_cm3": 7.64, "formation_energy_eV_per_atom": -3.575, "band_gap_eV": 5.88, "least_direct_gap_eV": 5.9, "magnetic_order": "ferrimagnetic", "net_spin_moment_μB_per_formula_unit": 0.0, "largest_atomic_spin_moment_μB": 6.88}, "structure": {"cell": {"a": 10.804}, "sites": [["Gd", "8a", 0, 0, 0], ["Gd", "24d", 0.2817, 0, 0.25], ["O", "48e", 0.0994, 0.1406, 0.6294]], "relaxed_in": "PBE0", "starting_structure": "a measured one from the Crystallography Open Database", "before_relaxation": {"space_group": "Ia-3", "cell": {"a": 10.811}, "sites": [["Gd", "8a", 0, 0, 0], ["Gd", "24d", 0.2793, 0, 0.25], ["O", "48e", 0.0986, 0.139, 0.624]]}}, "measured": ["Measured at 293 K: a = 10.811 Å (Delacotte et al., Chemistry of Materials, 2022; COD 4004084). The relaxed volume is 0.2% smaller. In the measured cell, the relaxed fractional coordinates put every atom within 0.07 Å of its measured place."], "notes_on_the_results": {"notes": ["Relaxed Gd₂O₃: space group Ia-3, 40 atoms in the primitive cell, 15.76 Å³ per atom, 7.64 g/cm³", "Neighbours: Gd1 has 6 O at 2.33 Å [GdO₆ octahedron, angles 79 to 101°]. Gd2 has 6 O (2 at 2.29, 2 at 2.30 and 2 at 2.38 Å). O has 4 Gd at 2.29 to 2.38 Å. The shortest Gd–Gd distance is 3.59 Å.", "Formation energy: −3.575 eV per atom, from ferromagnetic hcp Gd (space group P6_3/mmc) and O₂ molecules.", "Magnetism: undecided, since the lowest states are too close to rank with confidence. One has a net moment of 3.5 μB per formula unit, and the results here are for another, which is ferrimagnetic, with no net moment. That doubt is from r²SCAN's search. Its opposed Gd moments are equal, as in an antiferromagnet, and it counts as ferrimagnetic only because no symmetry relates their sites. Spins are opposed in 2/3 of the Gd1–Gd2 pairs at 3.59 Å and in 2/3 of the Gd2–Gd2 pairs at 3.60 Å. The moments within atomic spheres, whose radii are about 0.4 of each atom's shortest bond and so grow with it, are Gd1 6.88; Gd2 6.87 and −6.87 μB. r²SCAN searched the magnetic orders from 54 collinear starts, and its best with opposed spins was then relaxed in PBE0, as were parallel spins. In PBE0 it lies 2.8 meV per Gd below them. In r²SCAN itself, the best order with opposed spins lies 5.0 meV per Gd below parallel spins.", "r²SCAN had relaxed the crystal to 15.75 Å³ per atom.", "Band gap (PBE0): 5.88 eV, indirect, from H to Γ. Both edges belong to the spin of the positive moments. The least direct gap within one spin is 5.90 eV, at Γ. On this structure r²SCAN's gap is 3.91 eV, and its least direct gap within one spin is 3.96 eV."]}, "run_times": {"this_calculation": ["The learned potential PET-OMat, first guess at the structure, which DFT may not use (40 atoms): 10 s on 4 vCPUs (AMD EPYC).", "r²SCAN single point, 60 runs (spin-polarised): from 7 s to 2.6 min (both of those: 40 atoms, 3×3×3 k-mesh, light settings) on 16 vCPUs, summing to 23 min.", "r²SCAN single point, 3 runs (40 atoms, spin-polarised): from 20 s (16 k-points, light settings) to 58 s (2×2×2 k-mesh) on 4 vCPUs, summing to 2.1 min.", "r²SCAN relaxation (40 atoms, 3×3×3 k-mesh, spin-polarised, 5 steps): 13 s on 16 vCPUs (AMD EPYC).", "PBE0 single point, 2 runs (40 atoms, 2×2×2 k-mesh, spin-polarised): 56 to 80 s each on 32 vCPUs (AMD EPYC).", "PBE0 single point (40 atoms, 2×2×2 k-mesh, spin-polarised): 44 s on 16 vCPUs (AMD EPYC).", "PBEsol+U single point, 2 runs (40 atoms, 2×2×2 k-mesh, spin-polarised): 48 to 50 s each on 4 vCPUs (Intel Xeon).", "PBE0 single point, 2 runs (40 atoms, 2×2×2 k-mesh, spin-polarised): 3.9 to 5.2 min each on 32 vCPUs (AMD EPYC).", "PBE0 relaxation, 2 runs (40 atoms, 2×2×2 k-mesh, spin-polarised, 5 steps): 93 s to 1.9 min each on 32 vCPUs (AMD EPYC).", "r²SCAN single point with band energies, 2 runs (40 atoms, 4×4×4 k-mesh, spin-polarised): 74 s (bands at 22 k-points) and 95 s (bands at 65 k-points) on 16 vCPUs.", "Together these used 15 vCPU-hours."]}}